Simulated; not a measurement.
{"formula": "Ga4AsP3", "space_group": "P-43m", "property": "core-level shift in X-ray photoemission", "of": {"line": "P 2p", "reference": "CoP, in space group 62"}, "method": {"name": "r²SCAN without spin–orbit coupling, with a core electron taken out of one atom in a supercell of 32 atoms, and the valence electrons relaxed (ΔSCF). Our own script subtracts the reference crystal's result", "program": "VASP 6.6.1, with our DFT code and pydefect 0.10.1 for a charged supercell's images", "known_error": "In our tests on 31 lines of mostly covalent crystals with a gap and no oxygen or halogen, it missed the measured shifts by 0.3 eV on average, usually too high, and by about 0.9 in diamond, AlN and ZnS, while in ionic oxides most shifts were about 1 eV too high."}, "notes": ["The hole leaves the supercell charged. The screening part includes a correction of +0.24 eV for its periodic images, with the electrons' permittivity of 9.8 that our DFT code gives in r²SCAN.", "Counted from the valence band's top, as the known error's measurements of such crystals are too, a shift tells as much of that top as of the atom's charge. Counted from the Fermi level, as most spectra are, the line would lie higher by up to that top's real distance from the conduction band. The top is r²SCAN's, whose error differs between kinds of state, so a small shift between two crystals with unlike tops may be the functional's.", "A positive shift is a higher binding energy than the reference's. The initial-state part is from the level's depth in the ground state, and the screening part is positive where the hole is screened less well than in the reference. Satellites, vibrations and surfaces are left out.", "The level's depth is from the crystal's own cell, and the screening part from two runs of the supercell with the same settings, with the hole and without. There the hole's atom is a species of its own, and the others may have softer PAW files.", "The reference was calculated at its measured structure.", "The remaining notes are on the crystal's structure and ground state.", "The gap in r²SCAN is typically 20 to 30% too narrow, by our tests."], "values": {"binding_energy_from_the_valence_band_top_eV": 128.06, "binding_energy_shift_eV": -1.44, "initial_state_part_eV": -1.89, "screening_part_eV": 0.44, "counted_from": "the valence band's top", "reference_counted_from": "the Fermi level"}, "structure": {"cell": {"a": 5.505}, "sites": [["Ga", "4e", 0.2542, 0.2542, 0.2542], ["As", "1a", 0, 0, 0], ["P", "3c", 0, 0.5, 0.5]], "relaxed_in": "r²SCAN", "starting_structure": "an ordered model of a disordered alloy, made by putting other elements into a structure from the Materials Project or the Crystallography Open Database and relaxing it with the learned potential PET-OMat"}, "ground_state": {"method": "r²SCAN", "program": "our DFT code", "energy_above_hull_meV_per_atom": 6, "magnetic_order": "none"}, "run_times": {"this_property": ["Our DFT code, r²SCAN DFPT permittivity and Born charges with their ground state (8 atoms, 108 k-points, 500-point k-mesh for the density and further k-points of its own for the field's response): 48 s on 4 vCPUs (AMD EPYC).", "pydefect, image-charge correction: 3 s on 4 vCPUs (AMD EPYC).", "Its runs, timed or not, include those on its reference."]}}